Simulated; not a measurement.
{"formula": "Cd2GeP4", "space_group": "Pnma", "property": "point defect", "of": {"defect": "interstitial H"}, "method": {"name": "r²SCAN supercell at one k-point, searched from several starting structures in PBEsol, corrected for its size, and set against HSE06's band edges", "program": "VASP 6.6.1, with our DFT code for the band edges and the permittivity, and pydefect 0.10.1 for the correction"}, "notes": ["Charges from +1 to −1 were calculated, in a supercell of 56 atoms whose images lie 10.0 Å apart. There, at one mean-value k-point, away from Γ, VASP relaxed twelve defect structures with PBEsol, and then, with r²SCAN, the best at each charge that the defect held. A relaxation stops, often at its first step in the second functional, once it is predicted to gain under 4 meV more in the first or 8 meV in the second, and that gain is counted. One that runs out of steps may have up to 50 meV left. The size correction (after Kumagai and Oba) uses a static permittivity of 13.5 to 15.4 by axis.", "H₂ is taken as no richer than at 1000 K and 1 bar, and all else is at 0 K.", "Only its likeliest places were calculated, so a lower one may have been missed. Only the nearest neighbours are listed, so longer bonds may be left out."], "values": {"host_band_gap_eV": 1.26, "stable_charges": [1, -1], "transition_levels": [{"charges": "+1/-1", "above_valence_band_eV": 0.98, "below_conduction_band_eV": 0.29}], "formation_energy_with_fermi_level_at_valence_band_top_eV": {"+1": 0.7, "0": 1.89, "-1": 2.65}, "formation_energy_with_fermi_level_in_mid_gap_eV": 1.33, "growth_for_these_energies": {"favours_the_defect": "most", "chemical_potentials_from_elements_at_0_K_eV": {"H": -0.71}, "in_equilibrium_with": ["H₂ gas at 1000 K and 1 bar"]}}, "structure": {"cell": {"a": 7.056, "b": 7.043, "c": 12.35}, "sites": [["Cd", "8d", 0.0914, 0.0185, 0.1331], ["Ge", "4c", 0.418, 0.25, 0.9206], ["P", "4c", 0.0959, 0.25, 0.4168], ["P", "4c", 0.0992, 0.25, 0.9621], ["P", "8d", 0.0433, 0.5151, 0.6708]], "relaxed_in": "r²SCAN", "starting_structure": "a guess, made by putting other elements into another crystal's structure, and relaxing or resizing it with learned potentials"}, "ground_state": {"method": "r²SCAN", "program": "our DFT code", "energy_above_hull_meV_per_atom": 31, "magnetic_order": "none"}, "notes_on_the_results": {"notes": ["Aligned by the mean electrostatic potential, HSE06's valence-band top lies 0.24 eV below r²SCAN's, and its conduction-band bottom 0.16 eV above r²SCAN's, whose gap is 0.87 eV with the supercell's settings. Unless it is said below, a deep level stays put while those edges move, so its depth changes by that edge's shift.", "The level (+1/−1) takes more than one electron at once (negative U), and there the charge 0 lies 0.21 eV higher.", "At a charge of +1, it has 1 P at 1.42 Å. At a charge of −1, it has 1 P at 1.48 Å.", "At a charge of −1 the defect can capture a hole from the valence-band top, which frees 0.77 eV. Its luminescence isn't settled, since with the atoms held the charge of 0 didn't stay on the defect, so these numbers are only for information. The atoms then move, by 2.9 amu^½ Å in mass-weighted distance, and give 0.28 eV to phonons, so the emission peaks at 0.48 eV. Of that relaxation, 0.03 eV is the correction for the cell's size, mostly for the ions' polarisation beyond it. The motion and its forces are only those within the cell. By the forces that set off that motion, the phonons' mean energy is 39 meV, and so the Huang–Rhys factor is 7.2. That makes the band 0.25 eV wide at half its height in the cold, and 0.31 eV at 300 K. The two states' parabolas cross 0.21 eV up, which is the classical barrier to capture without light. Any error in HSE06's gap passes into these energies. This capture is at the level (0/−1), 0.77 eV above the valence-band top and 0.50 eV below the conduction-band bottom. That isn't among the levels above, since the state at a charge of 0 misses being stable by 0.21 eV where it comes nearest. In that state, with one unpaired electron and 50% of the atoms' spin on one Ge and one P, it has 1 P at 1.44 Å.", "H is bonded at −1 as it is at +1, so it isn't a hydride there, and the two electrons are on the host.", "The remaining notes are on the crystal's structure and ground state.", "At its size, the gap in r²SCAN is typically 20 to 40% too narrow, by our tests, and can be under half the real one."], "on_the_method": {"known_error": "This sort of defect wasn't checked systematically, but donors' levels deeper than 0.1 eV were 0.4 eV from measured ones on average, and anion vacancies' 0.6 eV; formation energies were 0.5 eV off for Schottky and Frenkel pairs, nearly all in halides, and a like calculation of neutral oxygen vacancies was 0.8 eV off."}}, "run_times": {"this_property": ["Our DFT code, r²SCAN single point (28 atoms, 18 k-points): 19 s on 4 vCPUs (AMD EPYC).", "Our DFT code, HSE06 single point with band energies (28 atoms, 24 k-points, bands at 6 k-points): 4.4 min on 32 vCPUs (AMD EPYC).", "Our DFT code, r²SCAN single point with band energies (28 atoms, 32 k-points, bands at 4 k-points): 36 s on 4 vCPUs (AMD EPYC).", "Our DFT code, r²SCAN DFPT Γ-point phonons, permittivity and Born charges with their ground state (28 atoms, 48 k-points, 320-point k-mesh for the density and further k-points of its own for the field's response): 7.6 min on 16 vCPUs (AMD EPYC).", "pydefect, finite-size charge corrections, 13 runs: 2 s each on 4 vCPUs (Intel Xeon), summing to 26 s.", "Its runs, timed or not, include those on the perfect crystal, and any on an element, but not those behind its hull of competing phases."]}}